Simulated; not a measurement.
{"formula": "ZnFeF4", "space_group": "Cmmm", "property": "electronic permittivity and Born charges", "method": {"name": "HSE06 perturbation theory, with the ions held, on the structure from r²SCAN+U (U = 2.5 eV on Fe), in its magnetic order", "program": "dft", "known_error": "In our tests of HSE06 on 15 magnetic insulators, beside four in which it gave no value or didn't finish, the electronic permittivity was typically 6% from the measured one, and no crystal's mean error was much over 10%, except in two compounds of Eu, whose values were 20 and 51% too high."}, "notes": ["The indices and the reflectance, at normal incidence, hold well below the gap and above the vibrations, and the polarisability is by Clausius and Mossotti's relation. A single permittivity is a mean over directions, and the single index and the reflectance follow from the mean electronic permittivity. The principal indices are listed lowest first, and the birefringence is their spread.", "Tensors have x along a and y in the plane of a and b, and a Born tensor is that of the atom at its site's listed position, with a row for each direction of the field. An element's sites are numbered in the structure's order.", "The structure's stability wasn't tested in HSE06.", "The remaining notes are on the crystal's structure and ground state.", "In our tests on five chlorides and bromides, the gap in r²SCAN with a U was up to 1.5 eV too narrow. We have tested no fluoride, whose gap may be several eV too narrow.", "r²SCAN+U can choose the wrong magnetic order, or give one to a crystal that really has none."], "values": {"electronic_permittivity": 2.34, "refractive_index": 1.53, "principal_refractive_indices": [1.518, 1.525, 1.546], "birefringence": 0.028, "reflectance_below_the_gap": 0.044, "electronic_polarisability_Å3_per_formula_unit": 5.25, "electronic_permittivity_tensor": [[2.33, 0, 0], [0, 2.31, 0], [0, 0, 2.39]], "born_charges_e": [{"site": "Zn", "mean": 2.32, "tensor": [[2.43, 0, 0], [0, 2.11, 0], [0, 0, 2.43]]}, {"site": "Fe", "mean": 2.28, "tensor": [[1.97, 0, 0], [0, 2.53, 0], [0, 0, 2.35]]}, {"site": "F1", "mean": -1.13, "tensor": [[-1.48, 0, 0], [0, -0.72, 0], [0, 0, -1.19]]}, {"site": "F2", "mean": -1.17, "tensor": [[-0.72, 0, 0], [0, -1.6, 0], [0, 0, -1.2]]}]}, "structure": {"cell": {"a": 6.653, "b": 6.655, "c": 3.219}, "sites": [["Zn", "2a", 0, 0, 0], ["Fe", "2c", 0.5, 0, 0.5], ["F", "4g", 0.2972, 0, 0], ["F", "4j", 0, 0.1962, 0.5]], "relaxed_in": "r²SCAN+U (U = 2.5 eV on Fe)", "starting_structure": "a calculated one from the Alexandria database"}, "ground_state": {"method": "r²SCAN+U", "program": "dft", "energy_above_hull_meV_per_atom": 7, "magnetic_order": "antiferromagnetic"}, "run_times": {"this_property": ["HSE06 single point (12 atoms, 32 k-points, spin-polarised): 45 s on 16 vCPUs (AMD EPYC).", "HSE06 DFPT permittivity and Born charges with their ground state (12 atoms, 32 k-points, further k-points of its own for the field's response, spin-polarised): 2.0 min on 16 vCPUs (AMD EPYC).", "Together these used 45 vCPU-minutes."]}}